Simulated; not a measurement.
{"formula": "Sr2ScRh4Sn3", "space_group": "P-4m2", "property": "plasma frequency and Fermi velocity", "method": {"name": "r²SCAN", "program": "The DFT code and BoltzTraP2 26.3.1", "known_error": "In our tests on 28 metals, its plasma frequencies missed the measured ones by 13% in the median and were mostly too high, most of all in the magnets Fe and FeSn, at 1.7 and 2.6 times the measured."}, "notes": ["BoltzTraP2 interpolated the bands from 243 irreducible k-points. The sums over the Fermi surface are at 300 K, without spin–orbit coupling. The plasma frequency is Drude's, unscreened. All electrons are taken to have one mean free path λ, which isn't calculated. Correlations that make electrons heavier are left out."], "values": {"plasma_frequency_eV": 3.08, "rms_fermi_velocity_1e5_m_per_s": 4.19, "resistivity_times_mean_free_path_1e-16_ohm_m2": 22.3, "lowest_plasma_frequency_eV": 2.45, "highest_plasma_frequency_eV": 3.35, "resistivity_times_mean_free_path_along_best_axis_1e-16_ohm_m2": 18.7, "resistivity_times_mean_free_path_along_worst_axis_1e-16_ohm_m2": 36.4}, "structure": {"cell": {"a": 4.42, "c": 11.303}, "sites": [["Sr", "2g", 0, 0.5, 0.2602], ["Sc", "1a", 0, 0, 0], ["Rh", "1c", 0.5, 0.5, 0.5], ["Rh", "1d", 0, 0, 0.5], ["Rh", "2g", 0, 0.5, 0.864], ["Sn", "1b", 0.5, 0.5, 0], ["Sn", "2g", 0, 0.5, 0.6245]], "relaxed_in": "r²SCAN", "starting_structure": "a calculated one from the Alexandria database"}, "ground_state": {"method": "r²SCAN", "program": "dft", "energy_above_hull_meV_per_atom": 47, "magnetic_order": "none"}, "notes_on_the_results": {"notes": ["The plasma frequency is 3.35 eV in the ab plane and 2.45 along c, with a root mean square of 3.08. On their own k-mesh, these sums have 0.46 states per eV and atom at the Fermi level.", "The resistivity times λ is 18.7 × 10⁻¹⁶ Ω m² in the ab plane and 36.4 along c, with a harmonic mean of 22.3."]}, "run_times": {"this_property": ["r²SCAN single point with band energies (10 atoms, 196 k-points, bands at 45 k-points): 25 s on 4 vCPUs (AMD EPYC).", "r²SCAN single point with band energies, 4 runs (10 atoms, 196 k-points): from 15 s (bands at 105 k-points) to 36 s (bands at 320 k-points) on 16 vCPUs (AMD EPYC), summing to 1.7 min.", "BoltzTraP2, band interpolation and Boltzmann transport, 3 runs (10 atoms, 8 bands): from 4 s (45 irreducible k-points) to 4 s (243 irreducible k-points) on 4 vCPUs (AMD EPYC), summing to 12 s.", "Together these used 30 vCPU-minutes."]}}